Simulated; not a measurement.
{"formula": "K2PmHoTe4", "space_group": "P2/m", "property": "Bader charges", "method": {"name": "r²SCAN+rVV10, with Bader's analysis of the density", "program": "our DFT code", "known_error": "In our tests on ten compounds of lanthanides with 4f in the core, our DFT code's charge on the lanthanide was 0.03 to 0.08 e higher than VASP's, and no other element's differed by more."}, "notes": ["A Bader charge is not an oxidation state: in a salt it's usually smaller, and in an alloy it also counts how the atoms share the space.", "Our own script averages the atoms' charges, and gives any maximum of the density on a bond between two like atoms of a non-metal or metalloid to those atoms.", "The values leave out spin–orbit coupling.", "The remaining notes are on the crystal's structure and ground state.", "Pm and Ho are calculated as trivalent, with their 4f electrons held in the core, so those moments and levels are left out. Their PAW files are pslibrary's, regenerated with an added f projector that was set by agreement with VASP.", "The gap in r²SCAN+rVV10 is typically 20 to 30% too narrow, by our tests.", "With spin–orbit coupling a gap in r²SCAN+rVV10 is usually too narrow, so it needn't be nearer the real one than the gap without.", "The ground state's values with spin–orbit coupling are our DFT code's without it, plus the changes that VASP finds in r²SCAN, since our DFT code can't add it with our PAW files that hold 4f electrons in the core."], "caution": "The crystal's structure or ground state is in some doubt; see the notes after the results.", "values": {"mean_charges_e": {"K": 0.79, "Pm": 1.78, "Ho": 1.81, "Te": -1.29}, "mean_basin_volumes_Å3": {"K": 22.2, "Pm": 20.6, "Ho": 17.7, "Te": 50.2}}, "structure": {"cell": {"a": 7.789, "b": 4.494, "c": 8.511, "beta": 107.75}, "sites": [["K", "1a", 0, 0, 0], ["K", "1e", 0.5, 0.5, 0], ["Pm", "1f", 0, 0.5, 0.5], ["Ho", "1g", 0.5, 0, 0.5], ["Te", "2m", 0.2449, 0, 0.7153], ["Te", "2n", 0.269, 0.5, 0.2881]], "relaxed_in": "r²SCAN+rVV10", "starting_structure": "a calculated one from the Alexandria database"}, "ground_state": {"method": "r²SCAN+rVV10", "program": "our DFT code", "energy_above_hull_meV_per_atom": 3, "magnetic_order_without_4f_moments": "none"}, "notes_on_the_results": {"notes": ["The remaining notes are on the crystal's structure and ground state.", "The ground state's band edges weren't searched for again with spin–orbit coupling, so its gap with that may be too wide."]}, "run_times": {"this_property": ["Our DFT code, r²SCAN+rVV10 single point with Bader charges (8 atoms, 140 k-points): 44 s on 4 vCPUs (Intel Xeon)."]}}